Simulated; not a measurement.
{"formula": "GaZr2(PO4)3", "space_group": "R-3c", "property": "vacancy", "of": {"defect": "P vacancy", "charge": 0}, "method": {"name": "r²SCAN supercell, relaxed in a fixed cell", "program": "dft", "known_error": "In 25 pure metals the vacancy's energy was 0.3 eV from the measured one on average and up to 1.1 eV off, and five vacancies other than O's in compounds with a gap were 0.2 to 1.1 eV too low; no alloy or metallic compound was checked, and of magnetic compounds only two oxides, whose O vacancies were 0.3 and 0.9 eV too high."}, "notes": ["Only the neutral defect was calculated, though in a crystal with a gap a charged one may cost less.", "The remaining notes are on the crystal's structure and ground state.", "The gap in r²SCAN is typically 20 to 30% too narrow, by our tests."], "structure": {"cell": {"a": 8.8, "c": 23.79}, "sites": [["Ga", "6b", 0, 0, 0], ["Zr", "12c", 0, 0, 0.1486], ["P", "18e", 0.2879, 0, 0.25], ["O", "36f", 0.0255, 0.1977, 0.906], ["O", "36f", 0.0357, 0.2077, 0.1981]], "relaxed_in": "r²SCAN", "starting_structure": "a calculated one from the Materials Project"}, "values": {"formation_energy_with_its_atom_put_in_its_element_eV": null, "element_as": null, "change_of_net_moment_muB": null}, "ground_state": {"method": "r²SCAN", "program": "dft", "energy_above_hull_meV_per_atom": 44, "magnetic_order": "none"}, "notes_on_the_results": {"notes": ["Its energy isn't settled. Of the 73 atoms over 5.0 Å away, it moves 1 by more than the 0.5 Å that is allowed. The largest such move is Ga's 0.80 Å, so the supercell may be too small for it, or the crystal unstable. In a supercell of 108 atoms that repeats every 9.4 Å, the calculation gave 3.45 eV for the vacancy, against black P (space group Cmce; measured enthalpies usually start from red P or else from white P, which lies higher). The vacancy is set against the supercell relaxed without it, which lies 0.09 eV under the undistorted crystal. The cell's net moment changed by 1.00 μB. A lone vacancy's energy in this crystal may be very different, so nothing here counts as a value. A learned potential (PET-OMat) gave DFT its first guess. Eight further starting structures for DFT had a new bond or two between the vacancy's anions, or one anion moved into the empty site. Those gave no clearly lower form."]}, "run_times": {"this_property": ["The learned potential PET-OMat, relaxations of a supercell with a vacancy (107 atoms, 1 defect position): 3.8 min on 16 vCPUs (Intel Xeon).", "r²SCAN relaxation in a fixed cell, 21 runs (6 k-points): from 55 s (107 atoms, spin-polarised, 7 steps) to 6.5 min (107 atoms, 25 steps) on 16 vCPUs, summing to 52 min.", "r²SCAN single point, 23 runs: from 27 s to 4.6 min (both of those: 107 atoms, 6 k-points, spin-polarised) on 16 vCPUs, summing to 26 min.", "r²SCAN single point, 2 runs (36 atoms): 16 s (3×3×3 k-mesh) and 23 s (18 k-points) on 4 vCPUs (Intel Xeon).", "Together these used 22 vCPU-hours.", "Its runs, timed or not, include those on the perfect crystal, but not any shared ones behind its element's energy."]}}